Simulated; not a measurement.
{"what": "The least recoil energy that knocks O off a surface, as in sputtering and in the ion step of plasma atomic layer etching", "surface": "a rearranged form of bare monoclinic ZrO₂(001)", "kick": "It's given to the O atom, along the outward normal.", "series": "Other records change the material, its ending, the modifier, its coverage, the kicked atoms or the angle.", "method": "Born–Oppenheimer molecular dynamics in plane-wave PAW DFT, with r²SCAN in VASP, a cutoff of 400 eV and no dipole correction. It has Γ alone, Gaussian smearing of 0.08 eV, whose free energy it follows, and the PAW files O and Zr_sv.", "search": "The kicked atoms are given one common velocity, and the rest start still, at 0 K. Velocity Verlet moves them on VASP's forces, with no thermostat and a time step that keeps each move under about 0.1 Å. As bonds stretch, the electrons are solved again from spin-polarised starts, and a lower state is taken. A trial near the threshold then goes back to about where that state became the lower. The energy that it still gains is added to the outward motion of the kicked atoms and their ligands. A trial ends once the leading atom has turned back, or has come clear, with whatever it carries, by 2.5 Å more than the covalent radii's sum and at least 4 Å, or by 0.8 Å less once it's over the whole slab and pulled by under 0.2 eV/Å. One that does neither in 1.6 ps or 700 steps, or that nears the slab's next image, counts as not leaving. One that is clear counts as leaving if it has energy to spare. That is its kinetic energy along the normal, less the binding that remains and the numerical drift of the total energy, of which a hot molecule, or one with atoms that weren't kicked, is charged only its rise's share. The binding comes from the slab and the fragment calculated apart, each neutral and as it stands. Kicks are tried until one that takes it off and one that doesn't lie within 6%. That assumes that a stronger kick never does less, which can fail where the atom runs into others or can take them with it. Where that seemed likely, a weaker kick was tried too.", "limits": "This is one site and one direction, and counts only the first flight. What leaves is taken to be neutral, and the electrons stay in their lowest state that was found. Their total spin is free to change, which a real flight may be too quick for, and would then cost more. There are no vibrations, which would spread the threshold, and no spin–orbit coupling, which would lower it for a heavy open-shell atom. It isn't the ion energy at which sputtering begins, since an ion passes on only part of its energy, and that has to be turned outwards.", "check_against_measurements": "Three thresholds in r²SCAN were checked against electron-beam damage. A threshold's largest part is the energy to free an atom, which was checked by 24 elements' cohesive energies, without zero-point or spin–orbit terms. In r²SCAN those are a mean of 0.36 eV (6%) off, and the differences between elements 0.51 eV (25%), of which 94% have the right sign. The three thresholds meet the marks that were set beforehand, and those differences miss theirs, of 20%. Neither check has a surface of this sort, so it's unchecked.", "slab": "Zr₃₂O₆₄, over 107 Å². The slab was cut from the bulk crystal, with 4 trilayers, of which the lowest is held. Its back is bare and relaxed. All that, and any count in its name, describes the surface as it was first made. A further search with nothing added, on learned potentials and then in DFT, found a rearranged form, which is the start here. Its energy against the first, in eV a cell, is -0.31 in r²SCAN+rVV10, -0.10 in RPBE and -0.19 in rev-vdW-DF2. Back bonds broken: 2 Zr–O. New ones: 2 Zr–O. A real surface needn't have this form. Its lattice is r²SCAN+rVV10's, from our DFT code. Its free atoms were relaxed in r²SCAN in VASP, to a largest force of 0.04 eV/Å.", "threshold_in_r²SCAN": {"eV": 9.99, "between_eV": [9.687, 10.22], "found": "where the spare energy vanishes, by interpolation", "the_O_leaves_just_above_it_as": "O", "ratio_to_the_frozen_removal_energy": 1.07}, "the_kicked_atoms": {"about": "In r²SCAN, before the kick. Bonds are judged by distance, up to 1.25 times the covalent radii's sum, but none is counted between a compound's cations, and only one for an H on a non-metal. Bader's charges scatter by about 0.1 e between like atoms.", "kicked_mass_Da": 16.0, "depth_of_the_O_under_the_highest_atom_Å": 0.0, "bonds_to_the_rest_Å": {"O–Zr": [1.94, 1.98]}, "Bader_charges_e": {"the_kicked_O": -1.21, "mean_of_the_atoms_that_hold_it": {"Zr": 2.58}}, "the_slab's_gap_on_these_k_points_eV": 4.03}, "frozen_removal_energy": {"about": "The energy to take the kicked atoms far away with every atom frozen, theirs and the slab's, as single points on the r²SCAN structure. The slab and the free atoms are each neutral, and each the lowest that a few starting spins led to. The other methods start from r²SCAN's electronic states, and only rVV10 has long-range dispersion. Nothing relaxes, so it's more than a desorption energy.", "eV": {"r²SCAN": 9.36, "r²SCAN+rVV10": 9.42, "PBEsol": 9.79, "RPBE": 8.91, "HSE06": 9.13}, "the_methods": "agree that it costs energy", "spread_eV": 0.88, "spread_%_of_r²SCAN's": 9.4, "moments_in_r²SCAN_μB": {"free O": 2, "the slab that is left": 0.0}}, "trials_in_r²SCAN": [{"kick_eV": 9.687, "outcome": "O comes clear, but would fall back", "after_fs": 136, "steps_calculated": 80, "highest_rise_Å": 3.87, "kinetic_energy_along_the_normal_eV": 0.01, "binding_that_remains_eV": 0.31, "spare_eV": -0.38, "gained_by_changes_of_spin_state_eV": 0.06, "drift_of_the_total_energy_%_of_the_kick": 0.9}, {"kick_eV": 10.22, "outcome": "O leaves", "after_fs": 85, "steps_calculated": 51, "highest_rise_Å": 4.07, "kinetic_energy_along_the_normal_eV": 0.59, "binding_that_remains_eV": 0.21, "spare_eV": 0.3, "gained_by_changes_of_spin_state_eV": 0.03, "drift_of_the_total_energy_%_of_the_kick": 0.8}, {"kick_eV": 13.41, "outcome": "O leaves", "after_fs": 44, "steps_calculated": 43, "highest_rise_Å": 3.83, "kinetic_energy_along_the_normal_eV": 3.99, "binding_that_remains_eV": 0.24, "spare_eV": 3.68, "gained_by_changes_of_spin_state_eV": 0.25, "drift_of_the_total_energy_%_of_the_kick": 0.5}], "the_slowest_flight_that_left": {"about": "In r²SCAN, after the kick of 10.22 eV. The rise, the kinetic energy and the pull are along the normal, for the centre of mass of the kicked atoms with any ligands that hung on them, less any that have broken away. Their moment is that within the PAW spheres, which hold only part of it.", "columns": ["fs", "rise_Å", "kinetic_energy_eV", "the_cell's_potential_energy_eV", "pull_back_eV_per_Å", "moment_μB"], "rows": [[4.99, 0.54, 8.5, 1.73, 5.45, 0.0], [10.82, 1.07, 5.32, 4.81, 5.95, 0.0], [16.99, 1.5, 3.43, 6.6, 2.75, 0.78], [26.04, 2.03, 2.27, 7.73, 1.92, 1.01], [37.22, 2.55, 1.44, 8.5, 1.26, 1.18], [50.97, 3.07, 0.96, 9.0, 0.65, 1.31], [67.15, 3.57, 0.71, 9.25, 0.3, 1.36], [84.96, 4.07, 0.59, 9.36, 0.1, 1.37]], "hardest_pull_eV_per_Å": 6.17, "at_a_rise_of_Å": 0.89, "as_O_comes_clear": {"angle_from_the_normal_deg": 22, "kinetic_energy_of_its_sideways_motion_eV": 0.09, "kinetic_energy_of_the_slab_eV": 0.26, "largest_move_of_an_atom_of_the_slab_Å": 0.25}}, "least_energy_of_a_particle_that_could_give_the_kick": {"about": "By the kinematics of one elastic head-on collision, from the r²SCAN threshold. They hold only for one direct hit from behind the atom, as by an electron that has crossed a thin foil, and aren't thresholds for a plasma's ions.", "an_ion_eV": {"He": 15.6, "Ne": 10.1, "Ar": 12.2, "Kr": 18.5, "Xe": 25.8}, "an_electron_keV": 68.3}, "tests_of_the_method": {"The frozen removal energy in r²SCAN on a shifted 2×2 mesh": {"eV": 9.38, "difference_eV": 0.01, "difference_%": 0.1}, "The frozen removal energy in r²SCAN with harder or semicore PAW files at 600 eV": {"eV": 9.37, "difference_eV": 0.01, "difference_%": 0.1}}, "structure": {"about": "In Å, with atoms counted from 0.", "cell": [[10.255, 0.0, 0.0], [0.0, 10.464, 0.0], [0.0, 0.0, 24.1]], "symbols": ["O", "O", "O", "O", "O", "O", "O", "O", "Zr", "Zr", "Zr", "Zr", "Zr", "Zr", "Zr", "Zr", "O", "O", "O", "O", "O", "O", "O", "O", "O", "O", "O", "O", "Zr", "Zr", "Zr", "Zr", "O", "O", "O", "O", "O", "O", "O", "O", "Zr", "Zr", "Zr", "Zr", "O", "O", "Zr", "Zr", "Zr", "Zr", "O", "O", "O", "O", "O", "O", "O", "O", "O", "O", "O", "O", "O", "O", "Zr", "Zr", "Zr", "Zr", "O", "O", "O", "O", "O", "O", "O", "O", "Zr", "Zr", "Zr", "Zr", "O", "O", "Zr", "Zr", "Zr", "Zr", "O", "O", "O", "O", "O", "O", "O", "O", "O", "O"], "positions": [[4.068, 3.734, 2.0], [4.068, 8.966, 2.0], [9.196, 3.734, 2.0], [9.196, 8.966, 2.0], [1.314, 1.067, 2.239], [1.314, 6.299, 2.239], [6.441, 1.067, 2.239], [6.441, 6.299, 2.239], [2.827, 5.001, 2.896], [2.827, 10.234, 2.896], [7.954, 5.001, 2.896], [7.954, 10.234, 2.896], [0.121, 2.426, 3.085], [0.121, 7.658, 3.085], [5.249, 2.426, 3.085], [5.249, 7.658, 3.085], [1.55, 3.726, 3.686], [1.55, 8.958, 3.686], [6.678, 3.726, 3.686], [6.678, 8.958, 3.686], [3.697, 1.302, 3.989], [3.697, 6.534, 3.989], [8.824, 1.302, 3.989], [8.824, 6.534, 3.989], [3.964, 3.991, 4.581], [3.954, 9.221, 4.618], [0.929, 1.57, 4.968], [0.929, 6.81, 4.988], [2.52, 2.805, 5.481], [2.495, 8.065, 5.515], [4.822, 0.224, 5.826], [4.807, 5.451, 5.818], [1.236, 4.165, 6.332], [1.231, 9.396, 6.368], [3.262, 1.275, 6.714], [3.234, 6.525, 6.773], [3.656, 3.864, 7.138], [3.593, 9.072, 7.257], [0.556, 1.055, 7.669], [0.464, 6.244, 7.712], [2.125, 4.975, 8.104], [2.099, 10.233, 8.167], [4.508, 2.502, 8.496], [4.335, 7.586, 8.567], [0.652, 8.988, 9.05], [3.013, 1.306, 9.343], [2.014, 2.692, 10.805], [1.412, 8.168, 10.909], [4.139, 0.208, 11.014], [3.432, 5.638, 11.179], [2.67, 6.524, 9.459], [2.142, 4.289, 11.955], [6.109, 3.65, 9.046], [3.061, -1.253, 9.94], [3.438, 3.971, 9.748], [2.881, 1.305, 11.994], [5.367, 1.689, 10.435], [2.614, 7.134, 12.1], [5.079, 6.788, 10.477], [5.492, -0.972, 11.881], [9.091, 3.991, 4.581], [9.081, 9.221, 4.618], [6.057, 1.57, 4.968], [6.056, 6.81, 4.988], [7.648, 2.805, 5.481], [7.623, 8.065, 5.515], [9.95, 0.224, 5.826], [9.934, 5.451, 5.818], [6.364, 4.165, 6.332], [6.358, 9.396, 6.368], [8.39, 1.275, 6.714], [8.362, 6.525, 6.773], [8.784, 3.864, 7.138], [8.721, 9.072, 7.257], [5.684, 1.055, 7.669], [5.592, 6.244, 7.712], [7.252, 4.975, 8.104], [7.226, 10.233, 8.167], [9.636, 2.502, 8.496], [9.462, 7.586, 8.567], [5.779, 8.988, 9.05], [8.14, 1.306, 9.343], [7.141, 2.692, 10.805], [6.54, 8.168, 10.909], [9.266, 0.208, 11.014], [8.56, 5.638, 11.179], [7.798, 6.524, 9.459], [7.269, 4.289, 11.955], [11.237, 3.65, 9.046], [8.188, -1.253, 9.94], [8.565, 3.971, 9.748], [8.009, 1.306, 11.994], [10.495, 1.689, 10.435], [7.742, 7.134, 12.1], [10.206, 6.788, 10.477], [10.619, -0.972, 11.881]], "held_atoms": [0, 1, 2, 3, 4, 5, 6, 7, 8, 9, 10, 11, 12, 13, 14, 15, 16, 17, 18, 19, 20, 21, 22, 23], "kicked_atoms": [57], "direction_of_the_kick": [0, 0, 1], "moves_of_over_0.2_Å_by_the_end_of_the_trial_at_10.22_eV": {"Zr 49": [-0.08, 0.0, 0.22], "O 51": [-0.23, 0.11, -0.01], "O 57": [0.24, -0.65, 4.07], "O 58": [-0.12, 0.1, 0.2]}}, "run_times": ["r²SCAN relaxation in VASP (96 atoms): 898 s on 16 vCPUs (Intel Xeon).", "single point in VASP (r²SCAN), 9 runs (95 to 96 atoms): 238 to 3,153 s each on 16 vCPUs (AMD EPYC, Intel Xeon).", "single points of a free atom or molecule in VASP, in several spin states (r²SCAN), 2 runs (1 atoms): 37 to 46 s each on 16 vCPUs (AMD EPYC).", "a leg of a r²SCAN trajectory in VASP, 11 runs (96 atoms): 2,000 to 8,162 s each on 16 vCPUs (AMD EPYC).", "single points in VASP (r²SCAN, r²SCAN+rVV10, PBEsol, RPBE), 2 runs (95 to 96 atoms): 327 to 1,820 s each on 16 vCPUs (AMD EPYC).", "single points of a free atom or molecule in VASP, in several spin states (r²SCAN, r²SCAN+rVV10, PBEsol, RPBE) (1 atoms): 45 s on 16 vCPUs (AMD EPYC).", "r²SCAN single point in VASP, with Bader's charges by critic2 (96 atoms): 252 s on 16 vCPUs (AMD EPYC).", "single points in VASP (r²SCAN, HSE06), 2 runs (95 to 96 atoms): 1,075 to 3,478 s each on 16 vCPUs (AMD EPYC).", "single points of a free atom or molecule in VASP, in several spin states (r²SCAN, HSE06) (1 atoms): 55 s on 16 vCPUs (AMD EPYC)."]}